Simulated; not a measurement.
{"formula": "BaZrS3", "space_group": "Pnma", "property": "an insulator's quasiparticle gap, as photoemission measures it", "method": {"name": "a repeat of G₀W₀, starting from the crystal as relaxed in r²SCAN+rVV10", "program": "VASP 6.6.1", "settings": {"start": "r²SCAN"}, "as_run": ["G₀W₀ was repeated only on a coarser k-mesh and with the smaller bases, with no estimate of the repeat's own error. The corrections for finer meshes and for the largest basis are our DFT code's in both results, and are unchecked."], "by_quantity": ["band gap, least direct gap: G₀W₀ from r²SCAN"], "the_first_calculation_in_general": "One step of many-body perturbation theory corrects a starting functional's band edges for screened exchange and correlation. Excitons, phonons and spin–orbit coupling, which usually lower absorption edges, are left out. Started from r²SCAN it averaged 0.1 eV above 24 simple solids' measured gaps, and started from HSE06 0.3, scattering by 0.2. From r²SCAN, shallow filled d levels left gaps too narrow, by 1.4 eV in CuCl and 0.5 in ZnO, probably partly because our basis is incomplete. Our DFT code calculates the quasiparticle levels. Our own scripts extrapolate them in plane waves and k-points, interpolate the corrections onto the crystal's denser bands, and for heavy atoms may estimate spin–orbit coupling from its effect in r²SCAN."}, "notes": ["VASP repeated G₀W₀ from r²SCAN on the ground state's structure, with its own PAW files, on 2 k-points. VASP also repeated the runs that extrapolate the basis, up to a cutoff of 165 eV in the screening, on a coarse mesh. The corrections for finer meshes and higher cutoffs are our DFT code's."], "caution": "Some of these results are doubtful; see the notes after them.", "values": {"band_gap_by_G₀W₀_from_r²SCAN_in_eV": 2.14, "least_direct_gap_by_G₀W₀_from_r²SCAN_in_eV": 2.14, "excess_of_the_least_direct_gap_over_the_band_gap_by_G₀W₀_from_r²SCAN_in_eV": 0}, "structure": {"cell": {"a": 7.098, "b": 9.993, "c": 7.011}, "sites": [["Ba", "4c", 0.0467, 0.25, 0.4902], ["Zr", "4a", 0, 0, 0], ["S", "4c", 0.4951, 0.25, 0.5633], ["S", "8d", 0.2105, 0.533, 0.7105]], "relaxed_in": "r²SCAN+rVV10", "starting_structure": "a calculated one from the Materials Project"}, "notes_on_the_results": {"notes": ["Band gap by G₀W₀: 2.14 eV with VASP's runs in place of those of our DFT code, against 2.07 from our DFT code alone.", "G₀W₀ was repeated only on a coarser k-mesh and with the smaller bases, with no estimate of the repeat's own error. The corrections for finer meshes and for the largest basis are our DFT code's in both results, and are unchecked."]}, "run_times": {"this_calculation": ["VASP, G₀W₀@r²SCAN quasiparticle energies with their ground state, 2 runs (20 atoms, 2 k-points): 17 min (1,296 bands, 105 eV screening cutoff) and 20 min (1,216 bands, 100 eV screening cutoff) on 16 vCPUs (AMD EPYC).", "VASP, G₀W₀@r²SCAN quasiparticle energies with their ground state (20 atoms, 2 k-points, 2,460 bands, 165 eV screening cutoff): 21 min on 60 vCPUs (Intel Xeon).", "Together these used 30 vCPU-hours."]}}